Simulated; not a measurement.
{"formula": "KNiRhBr6", "space_group": "P312", "property": "Bader charges", "method": {"name": "r²SCAN+U+rVV10 (U = 2.4 eV on Ni), with Bader's analysis of the density", "program": "our DFT code", "known_error": "In our tests on over 100 crystals, our DFT code's and VASP's mean charges of an element differed by 0.01 e in the median, and by about 0.3 e at most, in perchlorates, where our DFT code's match a calculation with all the electrons."}, "notes": ["A Bader charge is not an oxidation state: in a salt it's usually smaller, and in an alloy it also counts how the atoms share the space.", "Our own script averages the atoms' charges, and gives any maximum of the density on a bond between two like atoms of a non-metal or metalloid to those atoms.", "The remaining notes are on the crystal's structure and ground state.", "In our tests on five chlorides and bromides, the gap in r²SCAN with a U was up to 1.5 eV too narrow.", "r²SCAN+U+rVV10 can choose the wrong magnetic order, or give one to a crystal that really has none."], "caution": "The crystal's structure or ground state is in some doubt; see the notes after the results.", "values": {"mean_charges_e": {"K": 0.86, "Ni": 1.02, "Rh": 0.75, "Br": -0.44}, "mean_basin_volumes_Å3": {"K": 22.4, "Ni": 11.1, "Rh": 14.5, "Br": 34.6}}, "structure": {"cell": {"a": 6.491, "c": 7.224}, "sites": [["K", "1a", 0, 0, 0], ["Ni", "1d", "1/3", "2/3", 0.5], ["Rh", "1f", "2/3", "1/3", 0.5], ["Br", "6l", 0.3661, 0.0068, 0.3027]], "relaxed_in": "r²SCAN+U+rVV10 (U = 2.4 eV on Ni)", "starting_structure": "a calculated one from the Alexandria database"}, "ground_state": {"method": "r²SCAN+U+rVV10", "program": "our DFT code", "energy_above_hull_meV_per_atom": 39, "magnetic_order": "ferromagnetic", "kind_of_order_is_decided_in_this_method": false}, "notes_on_the_results": {"notes": ["The basins leave out 3% of the cell, where the density is under 0.001 electrons per bohr³.", "The remaining notes are on the crystal's structure and ground state.", "The magnetic order is undecided, since the lowest states are too close to rank with confidence."]}, "run_times": {"this_property": ["Our DFT code, r²SCAN+U+rVV10 single point with Bader charges (9 atoms, 192 k-points, spin-polarised): 23 s on 16 vCPUs (Intel Xeon)."]}}